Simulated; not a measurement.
{"formula": "Na2AuSb", "space_group": "Cmcm", "property": "a calculation that gave no result", "of": {"calculation": "the study of a defect in DD-RSH-CAM", "settings": {"put": "Eu", "on": "Na"}}, "method": {"name": "the study of a defect in DD-RSH-CAM, for the crystal as relaxed in r²SCAN+rVV10", "program": "VASP 6.6.1"}, "notes": ["The remaining notes are on the crystal's structure and ground state.", "Without spin–orbit coupling, a narrow gap in r²SCAN+rVV10 of a compound of Sb, Te, Hg or Tl can be too wide as well as too narrow.", "With spin–orbit coupling a gap in r²SCAN+rVV10 is usually too narrow, so it needn't be nearer the real one than the gap without."], "structure": {"cell": {"a": 9.181, "b": 7.519, "c": 5.82}, "sites": [["Na", "8g", 0.1784, 0.3365, 0.25], ["Au", "4a", 0, 0, 0], ["Sb", "4c", 0, 0.7019, 0.25]], "relaxed_in": "r²SCAN+rVV10", "starting_structure": "a measured one from the Crystallography Open Database"}, "ground_state": {"method": "r²SCAN+rVV10", "program": "our DFT code", "energy_above_hull_meV_per_atom": 0, "magnetic_order": "none"}, "notes_on_the_results": {"notes": ["Not enough of the hybrid's runs finished soundly to give an energy."]}, "run_times": {"this_calculation": ["Our DFT code, r²SCAN DFPT permittivity and Born charges with their ground state (8 atoms, 192 k-points, 1,200-point k-mesh for the density and further k-points of its own for the field's response): 89 s on 16 vCPUs (AMD EPYC).", "Our DFT code, RPA@r²SCAN dielectric matrix at one q-point with its ground state (8 atoms, 2 k-points, 838 empty bands, 150 eV screening cutoff): 18 s on 16 vCPUs (Intel Xeon).", "Our DFT code, DD-RSH-CAM single point (8 atoms, 105 k-points): 1.7 min on 16 vCPUs (Intel Xeon).", "Our DFT code, DD-RSH-CAM's screened stand-in single point with band energies (8 atoms, 105 k-points, bands at 7 k-points): 2.1 min on 16 vCPUs (AMD EPYC).", "Our DFT code, r²SCAN single point, 2 runs (8 atoms): 9 s (48 k-points) and 17 s (192 k-points) on 4 vCPUs (Intel Xeon).", "Our DFT code, r²SCAN single point with band energies, 2 runs (8 atoms, 120 k-points): 19 s (bands at 64 k-points) and 23 s (bands at 118 k-points) on 4 vCPUs (AMD EPYC).", "Our DFT code, HSE06 single point with band energies (8 atoms, 105 k-points, bands at 7 k-points): 1.9 min on 16 vCPUs (AMD EPYC).", "Our DFT code, r²SCAN single point with band energies (8 atoms, 108 k-points, bands at 4 k-points): 11 s on 4 vCPUs (AMD EPYC).", "Our DFT code, r²SCAN DFPT Γ-point phonons, permittivity and Born charges with their ground state (8 atoms, 192 k-points, 1,200-point k-mesh for the density and further k-points of its own for the field's response): 1.8 min on 16 vCPUs (AMD EPYC).", "pydefect, finite-size charge corrections, 7 runs: 2 to 3 s each on 4 vCPUs (Intel Xeon), summing to 18 s."]}}